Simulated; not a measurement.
{"formula": "La3CBr5", "space_group": "P-1", "property": "relaxed structure and formation energy", "method": {"name": "r²SCAN+rVV10", "program": "dft"}, "notes": ["A learned potential took the relaxation's first steps, and DFT finished it. No distortion of lower symmetry was looked for, except any that an order of spins or orbitals brings, so the crystal may be unstable against one.", "The hull is built from a list of measured and predicted phases of these elements, in the same method. Most of those were relaxed by a learned potential and then loosely by DFT, which in a few left the potential's cell as it was.", "A label such as La1 counts that element's sites, in the structure's order.", "The formation energy is relative to double hcp La, graphite and solid Br₂."], "caution": "Some of these results are doubtful; see the notes after them.", "values": {"formation_energy_eV_per_atom": -1.892, "energy_above_hull_meV_per_atom": 13, "cohesive_energy_eV_per_atom": 4.98, "band_gap_eV": 0.36, "gap_is_direct": false, "least_direct_gap_eV": 0.46, "density_g_per_cm3": 4.81, "volume_Å3_per_atom": 31.76, "magnetic_order": "none", "dimensions_of_bonding": 3, "is_polar": false, "nearest_neighbours_Å": {"C–C": 1.41, "La–C": 2.34, "La–Br": 2.93}, "neighbours": {"La1 and La2": "2 C at 2.64 to 2.69 Å (31° apart), 5 Br at 2.98 to 3.17 Å and 2 La at 3.61 to 3.66 Å", "La3": "1 C at 2.34 Å and 5 Br at 2.93 to 3.17 Å [LaCBr₅ octahedron, angles 80 to 99°]", "C": "1 C at 1.41 Å and 5 La (1 at 2.34 and 4 at 2.64 to 2.69 Å)", "Br1, Br2 and Br3": "3 La at 2.98 to 3.17 Å", "Br4": "2 La at 2.93 and 2.98 Å (83° apart)", "Br5": "4 La at 3.13 to 3.17 Å"}, "lowest_mixture_of_other_formulas": [{"formula": "La4C2Br5", "space_group": "Immm", "share_of_atoms": 0.611, "formation_energy_eV_per_atom": -1.7, "structure_is_from": "the Materials Project"}, {"formula": "La2Br5", "space_group": "P2_1/m", "share_of_atoms": 0.389, "formation_energy_eV_per_atom": -2.213, "structure_is_from": "the Materials Project"}], "energy_above_that_mixture_meV_per_atom": 7}, "structure": {"cell": {"a": 7.726, "b": 9.174, "c": 9.218, "alpha": 108.88, "beta": 98.2, "gamma": 106.72}, "sites": [["La", "2i", 0.0243, 0.2109, 0.414], ["La", "2i", 0.1139, 0.5422, 0.2643], ["La", "2i", 0.4, 0.6629, 0.7101], ["C", "2i", 0.0928, 0.536, 0.5479], ["Br", "2i", 0.098, 0.8756, 0.3191], ["Br", "2i", 0.1659, 0.2191, 0.1286], ["Br", "2i", 0.2629, 0.5832, 0.9718], ["Br", "2i", 0.3635, 0.9873, 0.7898], ["Br", "2i", 0.4531, 0.3185, 0.5858]], "relaxed_in": "r²SCAN+rVV10", "before_relaxation": {"source": "a guess, made by putting other elements into another crystal's structure, and relaxing or resizing it with learned potentials", "space_group": "P-1", "cell": {"a": 7.782, "b": 9.305, "c": 9.396, "alpha": 108.08, "beta": 97.51, "gamma": 105.81}, "sites": [["La", "2i", 0.0289, 0.2181, 0.4141], ["La", "2i", 0.1182, 0.5478, 0.2698], ["La", "2i", 0.388, 0.656, 0.7068], ["C", "2i", 0.0914, 0.5351, 0.5481], ["Br", "2i", 0.0886, 0.876, 0.3243], ["Br", "2i", 0.1837, 0.231, 0.1384], ["Br", "2i", 0.2486, 0.5816, 0.9688], ["Br", "2i", 0.3509, 0.9765, 0.782], ["Br", "2i", 0.4553, 0.3232, 0.5816]]}}, "notes_on_the_results": {"notes": ["With a gap as narrow as this crystal's, r²SCAN+rVV10 can put the wrong valley lowest, as it does in Ge.", "Through its 2 C and 5 Br, La1 shares faces with 2 La, edges with 5 La, and corners with 2 La. Through its 2 C and 5 Br, La2 shares faces with 2 La, edges with 5 La, and corners with 3 La. Through its 1 C and 5 Br, La3 shares edges with 7 La, and a corner with 1 La (La–Br–La 173°).", "The crystal lies 13 meV per atom above another structure of this formula, one from the Materials Project in space group C2/c. That structure has a formation energy of −1.905 eV per atom and 29.9 Å³ per atom, and is listed with 36 atoms in its primitive cell. On its own mesh of k-points, that structure's gap is 2.5 eV in r²SCAN+rVV10. The Materials Project or the COD lists a sample in that space group.", "No moments survive from a start with parallel spins.", "The band gap is indirect, from the zone-boundary point k = (0.5, −0.5, 0) to the zone-boundary point k = (0.5, 0, 0). The least direct gap lies at the zone-boundary point k = (0.5, −0.5, 0). Here k is in the reciprocal axes of the conventional cell.", "In r²SCAN+rVV10, a gap as narrow as this crystal's is often half the real one, or less."], "on_the_method": {"known_error": "On compounds with a large volume per atom in our tests, it missed measured formation enthalpies by 0.06 eV per atom and volumes by 1.7% on average. Its competing phases and elements may have used any of our builds. Put on one zero, their energies agreed within 0.13 meV per atom in nine of ten, but about one magnetic run in fifty ended in another state."}}, "run_times": {"relaxation_and_ground_state": ["The learned potential PET-MAD, first guess at the structure, which DFT may not use (18 atoms): 22 s on 4 vCPUs (Intel Xeon).", "r²SCAN+rVV10 single point, 5 runs (18 atoms): from 18 s (36 k-points, light settings) to 27 s (36 k-points, spin-polarised, light settings) on 16 vCPUs (Intel Xeon), summing to 2.0 min.", "r²SCAN+rVV10 relaxation (18 atoms, 36 k-points, 6 steps): 23 s on 16 vCPUs (Intel Xeon).", "r²SCAN+rVV10 single point with band energies, 3 runs (18 atoms, 48 k-points): from 17 s (bands at 15 k-points) to 48 s (bands at 156 k-points) on 16 vCPUs (Intel Xeon), summing to 1.7 min.", "Together these used 67 vCPU-minutes."]}}